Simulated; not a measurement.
{"formula": "TiMoGe4", "space_group": "C2/m", "property": "Bader charges", "method": {"name": "r²SCAN, with Bader's analysis of the density", "program": "our DFT code", "known_error": "In our tests on over 100 crystals, our DFT code's and VASP's mean charges of an element differed by 0.01 e in the median, and by about 0.3 e at most, in perchlorates, where our DFT code's match a calculation with all the electrons."}, "notes": ["Sites are numbered by element in the order of the structure's list, and are given only where an element's atoms differ by 0.05 e or more.", "A Bader charge is not an oxidation state: in a salt it's usually smaller, and in an alloy it also counts how the atoms share the space.", "Our own script averages the atoms' charges, and gives any maximum of the density on a bond between two like atoms of a non-metal or metalloid to those atoms.", "Electrons between the atoms, as in an electride, count as an atom's unless the density has a maximum there."], "values": {"mean_charges_e": {"Ti": 1.29, "Mo": 0.35, "Ge": -0.41}, "charges_of_unlike_sites_e": {"Ge1": -0.37, "Ge2": -0.44}, "mean_basin_volumes_Å3": {"Ti": 10.4, "Mo": 15.5, "Ge": 16.7}}, "structure": {"cell": {"a": 8.996, "b": 3.308, "c": 6.719, "beta": 111.81}, "sites": [["Ti", "2a", 0, 0, 0], ["Mo", "2c", 0, 0, 0.5], ["Ge", "4i", 0.3377, 0, 0.6661], ["Ge", "4i", 0.3383, 0, 0.1745]], "relaxed_in": "r²SCAN", "starting_structure": "a calculated one from the Alexandria database"}, "ground_state": {"method": "r²SCAN", "program": "our DFT code", "energy_above_hull_meV_per_atom": 112, "magnetic_order": "none"}, "run_times": {"this_property": ["Our DFT code, r²SCAN single point with Bader charges (6 atoms, 972 k-points): 27 s on 4 vCPUs (AMD EPYC)."]}}